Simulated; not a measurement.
{"formula": "Y2MoO5", "space_group": "Pnma", "property": "orbital make-up of the electronic states", "method": {"name": "r²SCAN+U (U = 2.7 eV on Mo), with Löwdin's projections of the states", "program": "our DFT code", "known_error": "In our tests on eleven compounds of Cr to Ni, VASP's U, which acts on other orbitals than our DFT code's, gave the d states 1 to 9 points more of the valence edge, in one made the lowest empty state another band's, and moved the d states' centre up by up to 0.4 eV and the anion's p down by up to 0.6 in the five where those were compared, while another choice of orbitals often changes a share by 10 to 60% of itself."}, "notes": ["Our DFT code projects the states on free atoms' orbitals, made orthogonal by Löwdin's method, and our own script averages over energy, so counts and shares are approximate.", "A shell's centre is the mean energy of the middle 80% of its filled states, over all its element's atoms, and its marks are the means around their 10% and 90% points. Its count includes its share of the bonds, so a formally empty shell has one too.", "What a shell has below the lowest energy that is counted, as in the 2s bands of N, O and F, is left out, so its count can be short.", "Energies are from the valence-band top, and states are counted down to −12 eV. A shell may have gaps between its marks, so its centre is a mean and needn't be a level. Weight in a distant band can pull a mark far out, and the centre too.", "The U lowers the filled states of the shell that it acts on and raises the empty ones, so these figures depend on its size.", "The shares of the highest filled and the lowest empty state are means over any states that are degenerate with them. Those within 0.3 eV can differ, since a flatter band nearby can outweigh that state.", "The rest of the states lies in shells that aren't named, such as most elements' outer s, or in no orbital, as between the atoms. Most metals' empty p shells aren't projected on, so their neighbours' counts and shares take in part of that weight.", "The d shell of Y is wide enough to take in part of the neighbours' states, so its weight in the filled states can be too high.", "The remaining notes are on the crystal's structure and ground state.", "The gap in r²SCAN+U may be too narrow, but a U on Mo or W can also open a gap in a crystal that is really a metal.", "r²SCAN+U can choose the wrong magnetic order, or give one to a crystal that really has none."], "caution": "The crystal's structure or ground state is in some doubt; see the notes after the results.", "values": {"filled_shells": {"Y 4d": {"electrons_per_atom": 1.2, "centre_eV": -4.27, "lower_mark_eV": -6.0, "upper_mark_eV": -2.5}, "Mo 4d": {"electrons_per_atom": 3.7, "centre_eV": -3.83, "lower_mark_eV": -6.4, "upper_mark_eV": -0.6}, "O 2p": {"electrons_per_atom": 4.9, "centre_eV": -3.74, "lower_mark_eV": -5.8, "upper_mark_eV": -2.1}}, "shares_within_0.3_eV_of_the_valence_band_top_percent": {"Mo 4d": 47, "O 2p": 47, "Y 4d": 3, "the rest": 3}, "shares_within_0.3_eV_of_the_conduction_band_bottom_percent": {"Mo 4d": 65, "O 2p": 16, "Y 4d": 12, "the rest": 7}, "shares_of_the_highest_filled_state_percent": {"O 2p": 47, "Mo 4d": 47, "Y 4d": 3, "the rest": 3}, "shares_of_the_lowest_empty_state_percent": {"Mo 4d": 69, "O 2p": 14, "Y 4d": 10, "the rest": 7}, "other_spins_edge_below_the_valence_band_top_eV": 1.66, "other_spins_edge_above_the_conduction_band_bottom_eV": 0.14, "top_and_bottom_have_opposite_spins": false}, "structure": {"cell": {"a": 9.566, "b": 6.512, "c": 5.84}, "sites": [["Y", "8d", 0.1735, 0.001, 0.0286], ["Mo", "4c", 0.4994, 0.25, 0.9444], ["O", "4c", 0.0037, 0.25, 0.9309], ["O", "4c", 0.1832, 0.25, 0.3392], ["O", "4c", 0.2918, 0.25, 0.8188], ["O", "8d", 0.0901, 0.5306, 0.6562]], "relaxed_in": "r²SCAN+U (U = 2.7 eV on Mo)", "starting_structure": "a calculated one from the Alexandria database"}, "ground_state": {"method": "r²SCAN+U", "program": "our DFT code", "energy_above_hull_meV_per_atom": 33, "magnetic_order": "ferromagnetic", "kind_of_order_is_decided_in_this_method": false}, "notes_on_the_results": {"notes": ["The remaining notes are on the crystal's structure and ground state.", "The magnetic order is undecided, since the lowest states are too close to rank with confidence.", "The gap depends on the order: in r²SCAN+U and on the same k-points, another state, with opposed spins and no net moment, has a gap that is 0.46 eV wider.", "The electrons with a U may settle in several states, and this is the lowest that a search found in this cell.", "A U works against bonds between atoms of Mo or W, and favours moments in their place: in our tests with r²SCAN, it removed the pairs of MoO₂'s measured structure, and took the real La₂Mo₂O₇ from 9 to 67 meV per atom above the hull. Here such atoms have moments and lie near enough to bond, so those moments, the structure and any gap may be false, and the crystal may seem more stable than it is."]}, "run_times": {"this_property": ["Our DFT code, r²SCAN+U single point with density of states (32 atoms, 60 k-points, 540-point k-mesh for the density of states, spin-polarised): 2.2 min on 16 vCPUs (AMD EPYC)."]}}